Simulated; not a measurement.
{"formula": "Ag2SeF6", "space_group": "C2/m", "property": "phonon spectrum", "method": {"name": "harmonic phonons by finite displacements in r²SCAN", "program": "Our DFT code for the forces and phonopy 4.13 for the dynamical matrices, with our own scripts for the force constants, their interpolation and the sums", "known_error": "In our tests of r²SCAN, 11 of 136 crystals with a measured structure had an imaginary mode, and in 7 crystals whose lowest mode was at 20i to 73i cm⁻¹, VASP's lay within 9 cm⁻¹ of it. Those tests had phonopy's usual interpolation, and not this one, which hasn't been tested against measurement. It's least sure for the softest sound waves, which it can make too stiff or too soft, above all in layers, chains or molecules."}, "notes": ["The force constants are from frozen waves at 9 distinct wavevectors, on a superlattice that is at least 13 Å across.", "The LO–TO splitting is from Born charges and ε∞ found by perturbation theory in our DFT code with r²SCAN.", "The zone's boundary is listed only where a wave doubles the cell.", "A negative frequency is an imaginary one.", "Wavevectors q are in the reciprocal axes of the conventional cell.", "The remaining notes are on the crystal's structure and ground state.", "r²SCAN puts Cu's and Ag's filled d levels too high, so such a compound's gap is typically 1 to 2 eV too narrow, and can close."], "caution": "Some of these results are doubtful; see the notes after them.", "structure": {"cell": {"a": 6.747, "b": 7.323, "c": 5.803, "beta": 113.77}, "sites": [["Ag", "4i", 0.3525, 0, 0.6293], ["Se", "2a", 0, 0, 0], ["F", "4i", 0.2938, 0, 0.0199], ["F", "8j", 0.0867, 0.1786, 0.2724]], "relaxed_in": "r²SCAN", "starting_structure": "a calculated one from the Alexandria database"}, "values": {"has_imaginary_modes": true, "most_imaginary_frequency_cm-1": -175, "most_imaginary_at": "q = (1, 0, 1/2)", "highest_frequency_cm-1": 519, "optical_frequencies_at_gamma_cm-1": [-169, -112, -19, 48, 58, 78, 95, 110, 115, 117, 129, 150, 182, 189, 210, 227, 245, 256, 323, 331, 344, 380, 384, 518], "frequencies_at_zone_boundary_cm-1": {"q = (1, 0, 1/2)": [-175, -65, -47, 29, 35, 60, 65, 85, 97, 105, 108, 110, 114, 123, 131, 172, 185, 204, 222, 249, 250, 320, 363, 366, 394, 416, 512], "q = (1/2, 1/2, 1/2)": [-161, 11, 40, 52, 60, 76, 84, 85, 92, 93, 114, 118, 130, 146, 154, 172, 185, 196, 240, 243, 253, 323, 363, 370, 387, 451, 510], "q = (1/2, 1/2, 0)": [-141, 37, 39, 47, 68, 70, 77, 83, 103, 103, 119, 123, 129, 130, 147, 174, 185, 201, 242, 243, 248, 316, 347, 358, 384, 493, 511], "q = (0, 0, 1/2)": [-91, -41, 10, 35, 48, 52, 54, 77, 94, 104, 114, 131, 148, 155, 155, 156, 169, 210, 221, 246, 262, 325, 357, 366, 374, 494, 513], "q = (1, 0, 0)": [-75, -47, 27, 37, 45, 52, 71, 75, 77, 110, 114, 130, 142, 145, 153, 156, 180, 206, 238, 240, 247, 351, 354, 358, 413, 417, 508]}, "dispersion_cm-1": {"(ζ, 0, 0)": {"ζ = 0": [-169, -112, -19, 0, 0, 0, 58, 78, 95, 110, 115, 117, 129, 143, 150, 183, 189, 210, 227, 245, 256, 328, 344, 380, 384, 491, 518], "ζ = 1/2*": [-116, 27, 32, 43, 49, 67, 71, 91, 94, 101, 114, 125, 134, 140, 151, 173, 181, 196, 221, 245, 260, 329, 354, 374, 395, 469, 511], "ζ = 1": [-75, -47, 27, 37, 45, 52, 71, 75, 77, 110, 114, 130, 142, 145, 153, 156, 180, 206, 238, 240, 247, 351, 354, 358, 413, 417, 508]}, "(0, ζ, 0)": {"ζ = 0": [-122, -112, -19, 0, 0, 0, 48, 58, 78, 95, 110, 117, 128, 129, 153, 182, 189, 210, 227, 245, 256, 323, 331, 380, 384, 485, 518], "ζ = 1/2*": [-96, -65, 19, 26, 40, 52, 75, 81, 87, 95, 95, 115, 133, 135, 144, 161, 195, 200, 234, 242, 251, 316, 339, 383, 386, 457, 516], "ζ = 1": [-75, -47, 27, 37, 45, 52, 71, 75, 77, 110, 114, 130, 142, 145, 153, 156, 180, 206, 238, 240, 247, 351, 354, 358, 413, 417, 508]}, "(0, 0, ζ)": {"ζ = 0": [-169, -59, -19, 0, 0, 0, 58, 77, 95, 110, 115, 117, 129, 138, 150, 185, 189, 210, 227, 245, 256, 323, 344, 380, 384, 487, 518], "ζ = 1/4*": [-133, -50, 11, 21, 36, 53, 67, 72, 82, 100, 117, 123, 132, 144, 153, 172, 183, 211, 224, 246, 259, 324, 341, 379, 383, 488, 518], "ζ = 1/2": [-91, -41, 10, 35, 48, 52, 54, 77, 94, 104, 114, 131, 148, 155, 155, 156, 169, 210, 221, 246, 262, 325, 357, 366, 374, 494, 513]}}, "density_of_states": {"bin_width_cm-1": 40, "percent_of_modes": [6, 15, 15, 13, 9, 6, 7, 1, 7, 6, 2, 2, 4], "percent_imaginary": 5.7}, "mean_frequency_cm-1": null, "zero_point_energy_meV_per_atom": null, "vibrational_entropy_J_per_K_mol_atoms": null, "isochoric_heat_capacity_J_per_K_mol_atoms": null}, "ground_state": {"method": "r²SCAN", "program": "our DFT code", "energy_above_hull_meV_per_atom": 56, "magnetic_order": "none"}, "notes_on_the_results": {"notes": ["For the interpolation, each force constant, apart from the dipoles' part, which is summed by Ewald's method, is shared among its pair's periodic images, with weights that fall as the seventh power of their distance, and the shares are then adjusted to meet Born and Huang's conditions of rotational invariance and zero stress. That leaves the modes at the superlattice's own wavevectors as they were calculated.", "There are imaginary modes at 9 of the 9 wavevectors that were calculated. The lowest calculated mode is 175i cm⁻¹ at q = (1, 0, 1/2). It has 98% of its kinetic energy on F. F moves furthest. So the crystal would distort at 0 K, unless zero-point motion prevents it. Heat can make such a structure stable, which harmonic phonons can't show.", "The optical frequencies at Γ are without the shift of the longitudinal modes, which takes none above the highest.", "The sums over the modes don't count as values, since they need every mode to be real. With every imaginary mode, which is 5.7% of all, taken as a real one of the same size, the sums over the zone give a mean frequency of 186 cm⁻¹, a zero-point energy of 34.7 meV per atom, and at 298 K an entropy of 36.0 and a heat capacity of 22.8 J/(K·mol of atoms). The lowest gap in the spectrum runs from 277 to 315 cm⁻¹.", "The dispersion's lines are in the reciprocal axes of the conventional cell, and run from Γ up to the wave that doubles the primitive cell. A point with * is interpolated, which is least sure for the lowest branches, and can make a real mode imaginary, or an imaginary one real. At ζ = 0 the longitudinal modes have their shift for that direction."]}, "run_times": {"this_property": ["Our DFT code, r²SCAN single point, 76 runs: from 13 s (9 atoms, 128 k-points) to 43 s (18 atoms, 64 k-points) on 4 vCPUs (AMD EPYC), summing to 39 min.", "Our DFT code, r²SCAN single point, 30 runs (36 atoms, 32 k-points): 19 to 44 s each on 16 vCPUs, summing to 13 min.", "Our DFT code, r²SCAN DFPT permittivity and Born charges with their ground state (9 atoms, 100 k-points, further k-points of its own for the field's response): 12 s on 16 vCPUs (AMD EPYC).", "phonopy, phonon spectrum and thermal properties from given force constants (9 atoms): 3 s on 4 vCPUs (AMD EPYC).", "phonopy, phonon spectrum and thermal properties from given force constants (9 atoms): 11 s on 1 vCPU (Intel Xeon).", "phonopy, phonon density of states from given force constants (9 atoms): 4 s on 1 vCPU (Intel Xeon).", "phonopy, phonon dispersion from given force constants (9 atoms): 1 s on 1 vCPU (Intel Xeon).", "Together these used 6.2 vCPU-hours."]}}